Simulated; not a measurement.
{"property": "migration barrier, by several methods", "host": "ZnSe", "host_structure": "zinc-blende", "defect": "interstitial C", "charge": 2, "unpaired_electrons": 0, "definition": "The highest point of the lowest path that was found on which the guest can travel without end in at least one direction, counted from the defect's lowest form (a form is a relaxed local minimum), at a fixed charge and spin. As for diffusion in equilibrium, the path needn't pass through that form, though a guest that starts there has to get out of it first. The guest may take a host atom's site while that atom stays beside it (within 3.3 Å for the lowest form, unless the path has a lower one, and about 4.7 Å on the way, or 0.3 Å more in the larger cell). It leaves out the energy to form the defect, and any trapping at others. That path is r²SCAN's, for travel in all three dimensions. A rough first look in r²SCAN tried the charges +4, +2, 0 and −2. This one was taken as the lowest of those over part of the gap. It needn't be the stable one at a given Fermi level.", "in_every_method": "The structures are r²SCAN's, in fixed supercells on the host's r²SCAN lattice, and the other methods' values are at those. A method shares the doubts of those that it builds on. There is no zero-point, thermal or spin–orbit term, and the two functionals have no added dispersion term. The values are for supercells with no spin polarisation, and a state with opposite moments on two parts of the defect can be lower. A charged cell has a uniform background, and no correction, which would nearly cancel in a barrier.", "check_against_measurements": "Only the two functionals were set against measurements of anything like this defect. The search can miss a lower form or path, which no later method would mend, and a measured barrier can include trapping or be along a harder direction.", "methods": [{"method": "r²SCAN", "program": "dft", "how": "Plane-wave PAW DFT, on the host's r²SCAN lattice, with the supercell fixed and all atoms free. Forms were relaxed from many starts and joined by climbing-image elastic bands, in r²SCAN at 420 eV, in 64 sites with 2×2×2 k-points. The search then went on from its low forms and hops in 128 sites with one mean-value k-point. In all it took 170 relaxations and 116 bands in r²SCAN. r²SCAN's barrier is from single points on the deciding structures, at 520 eV with 2×2×2 k-points. Those runs were made earlier, and aren't among the times below.", "known_error": "It missed 10 loosely measured barriers of interstitials, most in nitrides, by 0.43 eV on average (at worst 1.15 too low).", "barrier_eV": 0.63}, {"method": "HSE06", "program": "dft", "how": "r²SCAN's value, plus the change from r²SCAN to HSE06 in self-consistent single points, in 64 sites at 520 eV with 2×2×2 k-points.", "known_error": "With its own structures it did about as well as r²SCAN on those.", "barrier_eV": 0.8}, {"method": "RPA+ on r²SCAN's orbitals", "program": "dft", "how": "r²SCAN's value, plus the change from r²SCAN to exact exchange with random-phase correlation and a local short-range correction, evaluated once on r²SCAN's orbitals. That is for the whole cell of 64 sites at 500 eV, without the cores' correlation, at the one k-point (½, ½, 0).", "known_error": "It wasn't checked on this sort of defect, and was no nearer than r²SCAN to other guests' measured barriers. Another k-point moved its change by up to 0.24 eV in a test with a small gap, and by 0.03 or less in four others.", "barrier_eV": 0.63, "each_run_with_its_scf": ["35.2 minutes on 32 vCPUs, with 25 GiB", "30.9 minutes on 32 vCPUs, with 25 GiB"]}, {"method": "RPA+ on HSE06's orbitals", "program": "dft", "how": "HSE06's value, plus the change from HSE06 to exact exchange with random-phase correlation and a local short-range correction, evaluated once on HSE06's orbitals. That is for the whole cell of 64 sites at 500 eV, without the cores' correlation, at the one k-point (½, ½, 0).", "known_error": "It wasn't checked on this sort of defect, and was no nearer than r²SCAN to other guests' measured barriers. Other k-points moved its change by up to 0.05 eV in five hops in Si and Ge.", "barrier_eV": 0.64, "each_run_with_its_scf": ["41.9 minutes on 32 vCPUs, with 33 GiB", "44.5 minutes on 32 vCPUs, with 33 GiB"]}, {"method": "CCSD(T) embedded in RPA+", "program": "dft", "how": "The value in RPA+ on HSE06's orbitals, plus the change when coupled cluster with singles, doubles and perturbative triples replaces it for 48 electrons on and around 1 C, 2 Se and 1 Zn, in the same cell and at the same k-point. It keeps about 8 to 11 virtual natural orbitals for each occupied one, with an MP2 correction for more. The rest of the crystal stays in RPA+.", "known_error": "It wasn't checked on this sort of defect, and was no nearer than r²SCAN to other guests' measured barriers. A larger region or more virtual orbitals moved it by up to 0.03 eV in five simple closed-shell hops.", "barrier_eV": 0.7, "each_run_with_its_scf_and_rpa": ["79.8 minutes on 32 vCPUs, with 40 GiB", "92.3 minutes on 32 vCPUs, with 40 GiB"]}], "warnings_in_those_runs": {"correlation_precision": "With these settings, the correlated method runs partly below double precision."}, "structures": {"about": "r²SCAN's places in the smaller cell, in Å, of the atoms near the change, at the minimum and then at the saddle, where like atoms are paired by nearness. The saddle needn't lie beside the minimum, so the arrows needn't show a single hop, and an atom's periodic image may be nearer to the guest than the place that is shown. A star marks CCSD(T)'s region.", "unit_cell_ang": [[5.666, 0.0, 0.0], [0.0, 5.666, 0.0], [0.0, 0.0, 5.666]], "supercell_ang": [[0.0, -11.332, 0.0], [-11.332, 0.0, 0.0], [0.0, 0.0, -11.332]], "atoms": ["C* 0.00 0.00 0.00 → -0.07 -0.47 -0.46", "Se* 0.78 -1.21 -1.19 → 1.00 -1.43 -1.42", "Se* 0.76 1.20 1.22 → 0.52 1.24 1.25", "Zn* -1.92 0.02 0.00 → -1.81 0.08 0.09"]}, "run_times": ["r²SCAN single point, in the DFT code, 2 runs (65 atoms): 38 to 42 s each on 16 vCPUs (AMD EPYC).", "HSE06 single point, in the DFT code, 2 runs (65 atoms): 175 to 177 s each on 16 vCPUs (AMD EPYC).", "RPA+ single point on r²SCAN's orbitals, in the DFT code, 2 runs (65 atoms): 1,853 to 2,116 s each on 32 vCPUs (AMD EPYC).", "RPA+ single point on HSE06's orbitals, in the DFT code, 2 runs (65 atoms): 2,514 to 2,673 s each on 32 vCPUs (AMD EPYC).", "CCSD(T) within RPA+ single point on HSE06's orbitals, in the DFT code, 2 runs (65 atoms): 4,791 to 5,542 s each on 32 vCPUs (AMD EPYC)."]}